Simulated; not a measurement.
{"formula": "La2TaMoN5", "space_group": "P2_1", "property": "orbital make-up of the electronic states", "method": {"name": "r²SCAN, with Löwdin's projections of the states", "program": "our DFT code", "known_error": "In our tests on 61 crystals, our DFT code and VASP agreed within 0.05 eV on a centre and 1 point on a share nine times in ten, but another choice of orbitals often changes a share by 10 to 60% of itself, and typically moves a centre by 0.1 eV, or by 0.3 for an early metal's d and 0.7 for a metal's p."}, "notes": ["Our DFT code projects the states on free atoms' orbitals, made orthogonal by Löwdin's method, and our own script averages over energy, so counts and shares are approximate.", "A shell's centre is the mean energy of the middle 80% of its filled states, over all its element's atoms, and its marks are the means around their 10% and 90% points. Its count includes its share of the bonds, so a formally empty shell has one too.", "What a shell has below the lowest energy that is counted, as in the 2s bands of N, O and F, is left out, so its count can be short.", "Energies are from the Fermi level, and states are counted down to −12 eV. A shell may have gaps between its marks, so its centre is a mean and needn't be a level. Weight in a distant band can pull a mark far out, and the centre too.", "Densities of states are of both spins, and are converged to about 5%, except beside narrow peaks and in dips. Those at the Fermi level are averaged over about 0.1 eV, so beside a steep edge they take in its tail.", "The rest of the states lies in shells that aren't named, such as most elements' outer s, or in no orbital, as between the atoms. Most metals' empty p shells aren't projected on, so their neighbours' counts and shares take in part of that weight.", "The d shell of La is wide enough to take in part of the neighbours' states, so its weight in the filled states and at the Fermi level can be too high.", "The f shell of La is empty in the free atom, so its count is mixed in from other states, and its weight in the filled states and at the Fermi level depends much on the projection.", "These states are calculated without spin–orbit coupling, which would split Ta 5d."], "caution": "The crystal's structure or ground state is in some doubt; see the notes after the results.", "values": {"filled_shells": {"La 5d": {"electrons_per_atom": 1.4, "centre_eV": -4.09, "lower_mark_eV": -5.9, "upper_mark_eV": -2.0}, "La 4f": {"electrons_per_atom": 0.2, "centre_eV": -3.05, "lower_mark_eV": -5.0, "upper_mark_eV": -1.0}, "Ta 5d": {"electrons_per_atom": 2.8, "centre_eV": -4.6, "lower_mark_eV": -6.2, "upper_mark_eV": -2.0}, "Mo 4d": {"electrons_per_atom": 4.1, "centre_eV": -4.27, "lower_mark_eV": -6.5, "upper_mark_eV": -0.6}, "N 2p": {"electrons_per_atom": 4.0, "centre_eV": -4.11, "lower_mark_eV": -6.1, "upper_mark_eV": -2.4}}, "states_at_the_fermi_level_per_eV_per_atom": 0.11, "mean_states_per_eV_per_atom_in_ranges_from_the_fermi_level": {"−1.5 to 0 eV": 0.15, "−0.3 to 0 eV": 0.11, "0 to 0.3 eV": 0.12, "0 to 1.5 eV": 0.33}, "shares_at_the_fermi_level_percent": {"Mo 4d": 38, "La 5d": 26, "N 2p": 21, "Ta 5d": 7, "La 4f": 4, "the rest": 4}, "states_at_the_fermi_level_per_eV_per_atom_of_its_element": {"La 5d": 0.13, "La 4f": 0.021, "Ta 5d": 0.068, "Mo 4d": 0.39, "N 2p": 0.044}}, "structure": {"cell": {"a": 3.497, "b": 10.803, "c": 6.97, "beta": 102.82}, "sites": [["La", "2a", 0.049, 0, 0.2198], ["La", "2a", 0.067, 0.3688, 0.2814], ["Ta", "2a", 0.3473, 0.6635, 0.4236], ["Mo", "2a", 0.3984, 0.2134, 0.9262], ["N", "2a", 0.1015, 0.6289, 0.1024], ["N", "2a", 0.3843, 0.0042, 0.5588], ["N", "2a", 0.2069, 0.2672, 0.6203], ["N", "2a", 0.4439, 0.6783, 0.7236], ["N", "2a", 0.5068, 0.8779, 1.0073]], "relaxed_in": "r²SCAN", "starting_structure": "a calculated one from the Alexandria database"}, "ground_state": {"method": "r²SCAN", "program": "our DFT code", "energy_above_hull_meV_per_atom": 100, "magnetic_order": "none"}, "notes_on_the_results": {"notes": ["Within 1.5 eV of the Fermi level the density of states, per eV and atom and averaged over about 0.1 eV, is highest (0.58) at +0.75 eV. It stays above half of that from +0.48 to +1.33 eV. Unaveraged, it is under 0.002, as in a gap or a very light band, from about −1.98 to −1.18 eV.", "The remaining notes are on the crystal's structure and ground state.", "The crystal's relaxation moved far from the starting structure.", "The ground state's bands, in r²SCAN, touch or overlap only slightly, and that functional can close a real gap."]}, "run_times": {"this_property": ["Our DFT code, r²SCAN single point with density of states (18 atoms, 240 k-points, 1,140-point k-mesh for the density of states): 4.7 min on 16 vCPUs (Intel Xeon)."]}}